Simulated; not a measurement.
{"formula": "Cu10Mn2Fe3Sn5S20", "space_group": "I222", "property": "band gap", "method": {"name": "HSE06, without phonons or spin–orbit coupling, but for the values that name the coupling", "program": "dft", "known_error": "In our tests on 44 magnetic insulators of 3d metals, HSE06 missed the measured gap, mostly an edge of absorption, by 0.7 eV on average, and was usually too wide."}, "notes": ["HSE06 can open a false gap in a magnetic chalcogenide, pnictide or intermetallic compound of V, Cr, Fe, Co or Ni that is really a metal, or make a real gap far too wide: in one of our tests three times the measured one.", "That is with the moments along c, and is only an estimate, since a magnet's band edges may be other states in the two methods.", "The remaining notes are on the crystal's structure and ground state.", "r²SCAN can choose the wrong magnetic order, or give one to a crystal that really has none."], "structure": {"cell": {"a": 5.461, "b": 10.699, "c": 27.311}, "sites": [["Cu", "4g", 0, 0.2492, 0], ["Cu", "8k", 0.0028, 0.2515, 0.5992], ["Cu", "8k", 0.0021, 0.2491, 0.1992], ["Mn", "4i", 0, 0, 0.3002], ["Fe", "2c", 0, 0, 0.5], ["Fe", "4i", 0, 0, 0.0995], ["Sn", "2b", 0.5, 0, 0], ["Sn", "4j", 0, 0.5, 0.0987], ["Sn", "4j", 0, 0.5, 0.3009], ["S", "8k", 0.2387, 0.1322, 0.5473], ["S", "8k", 0.2394, 0.1313, 0.9482], ["S", "8k", 0.2391, 0.1313, 0.1473], ["S", "8k", 0.247, 0.1354, 0.3503], ["S", "8k", 0.248, 0.1357, 0.7496]], "relaxed_in": "r²SCAN", "starting_structure": "a calculated one from the Materials Project"}, "values": {"band_gap_eV": 1.49, "gap_type": null, "least_direct_gap_eV": null, "band_gap_with_spin_orbit_eV": 1.49}, "ground_state": {"method": "r²SCAN", "program": "dft", "energy_above_hull_meV_per_atom": 16, "band_gap_eV": 0.74, "band_gap_with_spin_orbit_eV": 0.74, "magnetic_order": "antiferromagnetic"}, "notes_on_the_results": {"notes": ["Whether the gap is direct is left open, since the calculated cell, of 80 atoms, is nearly 10 copies of a smaller one, whose bands it folds together.", "Spin–orbit coupling doesn't change the gap in r²SCAN on this structure, and so is taken not to change HSE06's."]}, "run_times": {"this_property": ["HSE06 single point with band energies (80 atoms, 3 k-points, bands at 3 k-points, spin-polarised): 8.2 min on 32 vCPUs (AMD EPYC)."]}}